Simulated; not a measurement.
{"series": "Ions by the loss of SiH3 from SnMeₙ(SiH3), in the gas", "what_changes": "the number of Me ligands, n", "about": "These values are gathered from the members' own records, and the series may have further members that aren't given here. A pair of members is compared in the methods that have both. The methods disagree on it if two put it in opposite orders, each by more than any stated margin, and it's otherwise too close to tell if one is within that margin. Signs are counted likewise. A percentage is null where the mean size is within the margin. Agreement between methods doesn't show that they're right.", "quantities": [{"quantity": "the threshold at 0 K of dissociative attachment, with the electron on what is lost, in eV", "methods_and_checks": ["A threshold is the least energy that an electron has to bring for the parts at rest, with no barrier or resonance calculated, and a negative one means that the step gives out energy. Single points in PySCF, in a triple-zeta basis with diffuse functions (quadruple zeta for CCSD(T)), on ωB97X-D3(BJ) structures, with a shared spin–orbit shift and, unless the value is vertical, zero-point energy. A member may never have been made. Each ion has the lowest form that any start reached. Other isomers weren't searched for, and may lie lower. Thresholds of attachment aren't checked against measurements."], "members": [{"member": "e⁻ + Sn(SiH3) → Sn + SiH3⁻", "note": "One determinant may give only part of the spin–orbit lowering of the free Sn, so thresholds that produce it may be too high.", "ωB97M-V": 0.73, "PBE0-D3(BJ)": 0.85, "r²SCAN-D4": 0.82, "B2GP-PLYP-D3(BJ)": 0.93, "CCSD(T)": 0.74}, {"member": "e⁻ + SnMe(SiH3) → SnMe + SiH3⁻", "ωB97M-V": 0.75, "PBE0-D3(BJ)": 0.85, "r²SCAN-D4": 0.78, "B2GP-PLYP-D3(BJ)": 0.96, "CCSD(T)": 0.8}, {"member": "e⁻ + SnMe2(SiH3) → SnMe2 + SiH3⁻", "ωB97M-V": 0.2, "PBE0-D3(BJ)": 0.38, "r²SCAN-D4": 0.38, "B2GP-PLYP-D3(BJ)": 0.38, "CCSD(T)": 0.23}, {"member": "e⁻ + SnMe3(SiH3) → SnMe3 + SiH3⁻", "ωB97M-V": 1.44, "PBE0-D3(BJ)": 1.5, "r²SCAN-D4": 1.39, "B2GP-PLYP-D3(BJ)": 1.64, "CCSD(T)": 1.51}], "agreement": {"margin": 0.05, "all methods": {"on_each_member's_sign": {"agree": 4, "disagree": 0}, "on_each_pair's_order": {"agree": 5, "disagree": 0, "too_close_to_tell": 1}}, "PBE0-D3(BJ) against ωB97M-V": {"on_each_member's_sign": {"agree": 4, "disagree": 0}, "on_each_pair's_order": {"agree": 5, "disagree": 0, "too_close_to_tell": 1}, "mean_difference": 0.115, "mean_absolute_difference_as_percent_of_the_mean_size": 14.7, "mean_absolute_difference_in_changes_between_members_as_percent_of_their_mean_size": 10.2}, "r²SCAN-D4 against ωB97M-V": {"on_each_member's_sign": {"agree": 4, "disagree": 0}, "on_each_pair's_order": {"agree": 5, "disagree": 0, "too_close_to_tell": 1}, "mean_difference": 0.0625, "mean_absolute_difference_as_percent_of_the_mean_size": 11.2, "mean_absolute_difference_in_changes_between_members_as_percent_of_their_mean_size": 20.1}, "B2GP-PLYP-D3(BJ) against ωB97M-V": {"on_each_member's_sign": {"agree": 4, "disagree": 0}, "on_each_pair's_order": {"agree": 5, "disagree": 0, "too_close_to_tell": 1}, "mean_difference": 0.198, "mean_absolute_difference_as_percent_of_the_mean_size": 25.3, "mean_absolute_difference_in_changes_between_members_as_percent_of_their_mean_size": 2.4}, "CCSD(T) against ωB97M-V": {"on_each_member's_sign": {"agree": 4, "disagree": 0}, "on_each_pair's_order": {"agree": 5, "disagree": 0, "too_close_to_tell": 1}, "mean_difference": 0.04, "mean_absolute_difference_as_percent_of_the_mean_size": 5.1, "mean_absolute_difference_in_changes_between_members_as_percent_of_their_mean_size": 5.3}}}, {"quantity": "the threshold at 0 K of dissociative ionisation, in eV", "methods_and_checks": ["A threshold is the least energy that an electron has to bring for the parts at rest, with no barrier or resonance calculated, and a negative one means that the step gives out energy. Single points in PySCF, in a triple-zeta basis with diffuse functions (quadruple zeta for CCSD(T)), on ωB97X-D3(BJ) structures, with a shared spin–orbit shift and, unless the value is vertical, zero-point energy. A member may never have been made. Each ion has the lowest form that any start reached. Other isomers weren't searched for, and may lie lower. The check that follows covers only the members that are marked as within it. On 16 measured thresholds of dissociative ionisation (of halomethanes, three hydrides and three carbonyls), ωB97M-V is off by a mean of 0.25 eV (2.1%), which passes the limit of 3% that was set beforehand, as do its trends."], "members": [{"member": "e⁻ + Sn(SiH3) → Sn⁺ + SiH3 + 2 e⁻", "ωB97M-V": 9.22, "PBE0-D3(BJ)": 9.32, "r²SCAN-D4": 9.34, "B2GP-PLYP-D3(BJ)": 9.24, "CCSD(T)": 9.25}, {"member": "e⁻ + SnMe(SiH3) → SnMe⁺ + SiH3 + 2 e⁻", "ωB97M-V": 8.92, "PBE0-D3(BJ)": 8.95, "r²SCAN-D4": 8.92, "B2GP-PLYP-D3(BJ)": 8.93, "CCSD(T)": 8.95}, {"member": "e⁻ + SnMe2(SiH3) → SnMe2⁺ + SiH3 + 2 e⁻", "ωB97M-V": 9.31, "PBE0-D3(BJ)": 9.26, "r²SCAN-D4": 9.21, "B2GP-PLYP-D3(BJ)": 9.28, "CCSD(T)": 9.37}, {"member": "e⁻ + SnMe3(SiH3) → SnMe3⁺ + SiH3 + 2 e⁻", "ωB97M-V": 9.19, "PBE0-D3(BJ)": 9.11, "r²SCAN-D4": 9.06, "B2GP-PLYP-D3(BJ)": 9.17, "CCSD(T)": 9.25}], "agreement": {"margin": 0.05, "all methods": {"on_each_member's_sign": {"agree": 4, "disagree": 0}, "on_each_pair's_order": {"agree": 4, "disagree": 1, "too_close_to_tell": 1}}, "PBE0-D3(BJ) against ωB97M-V": {"on_each_member's_sign": {"agree": 4, "disagree": 0}, "on_each_pair's_order": {"agree": 4, "disagree": 1, "too_close_to_tell": 1}, "mean_difference": 0.0, "mean_absolute_difference_as_percent_of_the_mean_size": 0.7, "mean_absolute_difference_in_changes_between_members_as_percent_of_their_mean_size": 51.7}, "r²SCAN-D4 against ωB97M-V": {"on_each_member's_sign": {"agree": 4, "disagree": 0}, "on_each_pair's_order": {"agree": 4, "disagree": 1, "too_close_to_tell": 1}, "mean_difference": -0.0275, "mean_absolute_difference_as_percent_of_the_mean_size": 1.0, "mean_absolute_difference_in_changes_between_members_as_percent_of_their_mean_size": 70.8}, "B2GP-PLYP-D3(BJ) against ωB97M-V": {"on_each_member's_sign": {"agree": 4, "disagree": 0}, "on_each_pair's_order": {"agree": 4, "disagree": 0, "too_close_to_tell": 2}, "mean_difference": -0.005, "mean_absolute_difference_as_percent_of_the_mean_size": 0.2, "mean_absolute_difference_in_changes_between_members_as_percent_of_their_mean_size": 15.0}, "CCSD(T) against ωB97M-V": {"on_each_member's_sign": {"agree": 4, "disagree": 0}, "on_each_pair's_order": {"agree": 5, "disagree": 0, "too_close_to_tell": 1}, "mean_difference": 0.045, "mean_absolute_difference_as_percent_of_the_mean_size": 0.5, "mean_absolute_difference_in_changes_between_members_as_percent_of_their_mean_size": 10.0}}}, {"quantity": "the threshold at 0 K of dissociative attachment, with the electron on what remains, in eV", "methods_and_checks": ["A threshold is the least energy that an electron has to bring for the parts at rest, with no barrier or resonance calculated, and a negative one means that the step gives out energy. Single points in PySCF, in a triple-zeta basis with diffuse functions (quadruple zeta for CCSD(T)), on ωB97X-D3(BJ) structures, with a shared spin–orbit shift and, unless the value is vertical, zero-point energy. A member may never have been made. Each ion has the lowest form that any start reached. Other isomers weren't searched for, and may lie lower. Thresholds of attachment aren't checked against measurements."], "members": [{"member": "e⁻ + Sn(SiH3) → Sn⁻ + SiH3", "ωB97M-V": 1.07, "PBE0-D3(BJ)": 0.92, "r²SCAN-D4": 0.73, "B2GP-PLYP-D3(BJ)": 1.05, "CCSD(T)": 0.88}, {"member": "e⁻ + SnMe(SiH3) → SnMe⁻ + SiH3", "ωB97M-V": 1.38, "PBE0-D3(BJ)": 1.23, "r²SCAN-D4": 1.01, "B2GP-PLYP-D3(BJ)": 1.37, "CCSD(T)": 1.25}, {"member": "e⁻ + SnMe2(SiH3) → SnMe2⁻ + SiH3", "ωB97M-V": 0.94, "PBE0-D3(BJ)": 0.92, "r²SCAN-D4": 0.77, "B2GP-PLYP-D3(BJ)": 0.91, "CCSD(T)": 0.84}, {"member": "e⁻ + SnMe3(SiH3) → SnMe3⁻ + SiH3", "ωB97M-V": 1.33, "PBE0-D3(BJ)": 1.34, "r²SCAN-D4": 1.15, "B2GP-PLYP-D3(BJ)": 1.32, "CCSD(T)": 1.26}], "agreement": {"margin": 0.05, "all methods": {"on_each_member's_sign": {"agree": 4, "disagree": 0}, "on_each_pair's_order": {"agree": 4, "disagree": 0, "too_close_to_tell": 2}}, "PBE0-D3(BJ) against ωB97M-V": {"on_each_member's_sign": {"agree": 4, "disagree": 0}, "on_each_pair's_order": {"agree": 4, "disagree": 0, "too_close_to_tell": 2}, "mean_difference": -0.0775, "mean_absolute_difference_as_percent_of_the_mean_size": 7.0, "mean_absolute_difference_in_changes_between_members_as_percent_of_their_mean_size": 38.6}, "r²SCAN-D4 against ωB97M-V": {"on_each_member's_sign": {"agree": 4, "disagree": 0}, "on_each_pair's_order": {"agree": 4, "disagree": 0, "too_close_to_tell": 2}, "mean_difference": -0.265, "mean_absolute_difference_as_percent_of_the_mean_size": 22.5, "mean_absolute_difference_in_changes_between_members_as_percent_of_their_mean_size": 48.1}, "B2GP-PLYP-D3(BJ) against ωB97M-V": {"on_each_member's_sign": {"agree": 4, "disagree": 0}, "on_each_pair's_order": {"agree": 5, "disagree": 0, "too_close_to_tell": 1}, "mean_difference": -0.0175, "mean_absolute_difference_as_percent_of_the_mean_size": 1.5, "mean_absolute_difference_in_changes_between_members_as_percent_of_their_mean_size": 4.4}, "CCSD(T) against ωB97M-V": {"on_each_member's_sign": {"agree": 4, "disagree": 0}, "on_each_pair's_order": {"agree": 4, "disagree": 0, "too_close_to_tell": 2}, "mean_difference": -0.122, "mean_absolute_difference_as_percent_of_the_mean_size": 10.4, "mean_absolute_difference_in_changes_between_members_as_percent_of_their_mean_size": 24.7}}}]}